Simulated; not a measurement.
{"formula": "Ca3Si", "space_group": "Pnma", "property": "electric field gradients and quadrupole couplings", "method": {"name": "r²SCAN", "program": "dft", "known_error": "In our tests on 74 crystals, 83 quadrupole couplings of various elements lay typically 10% from the measured ones, and within 25% four times in five, though small ones can be far off."}, "notes": ["The gradients are for atoms at rest. Vzz is the tensor's principal value of largest size. A coupling is the size of eQVzz/h, for the isotope's tabulated quadrupole moment Q (Stone, IAEA, INDC(NDS)-0833, 2021). A site's number counts its element's sites in the structure's order."], "caution": "Some of these results are doubtful; see the notes after them.", "structure": {"cell": {"a": 7.795, "b": 9.72, "c": 6.712}, "sites": [["Ca", "4c", 0.0349, 0.25, 0.1144], ["Ca", "8d", 0.1768, 0.0591, 0.677], ["Si", "4c", 0.3948, 0.25, 0.9649]], "relaxed_in": "r²SCAN", "starting_structure": "a calculated one from the Alexandria database"}, "values": {"sites": {"Ca1": {"Vzz_1e21_V_per_m2": -2.89, "asymmetry": 0.43, "Vzz_axis": "at 22° to its shortest bond (to Si)", "isotope": "43Ca", "quadrupole_coupling_size_MHz": 2.85, "highest_NQR_line_MHz": 0.599}, "Ca2": {"Vzz_1e21_V_per_m2": 1.68, "asymmetry": 0.33, "Vzz_axis": "at 74° to its shortest bond (to Si)", "isotope": "43Ca", "quadrupole_coupling_size_MHz": 1.66, "highest_NQR_line_MHz": 0.351}, "Si": {"Vzz_1e21_V_per_m2": -1.41, "asymmetry": 0.65}}}, "ground_state": {"method": "r²SCAN", "program": "dft", "energy_above_hull_meV_per_atom": 73, "magnetic_order": "none"}, "notes_on_the_results": {"notes": ["At Si, a coarser mesh of k-points may change the gradient by up to a quarter, or by 0.04 × 10²¹ V/m² where it is small."]}, "run_times": {"this_property": ["r²SCAN single point with electric field gradients, 2 runs (16 atoms): 13 s (400 k-points) and 13 s (180 k-points) on 16 vCPUs (AMD EPYC)."]}}